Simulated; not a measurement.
{"formula": "SrScBi", "space_group": "I4/mmm", "property": "magnetic ground state among collinear orders", "method": {"name": "r²SCAN+rVV10", "program": "dft", "known_error": "On metals with no moment on V to Ni or in an f shell in our tests, it told rightly whether a magnet has a net moment or is an antiferromagnet in 4 of 7, gave moments to 7 of 18 that have no magnetic order, and made weak magnets' moments several times too large. Its competing phases and elements may have used any of our builds. Put on one zero, their energies agreed within 0.13 meV per atom in nine of ten, but about one magnetic run in fifty ended in another state."}, "notes": ["The moments are spins alone, and a site's is that within a sphere whose radius is about 0.4 of its atom's shortest bond.", "The values with spin–orbit coupling rest on a further run, with no atom moved and the spins started along c. All the others leave it out.", "The polarisation is averaged over about 0.1 eV.", "r²SCAN+rVV10 can give a metal moments that are too large, or that the real one lacks, and can choose the wrong order."], "caution": "Some of these results are doubtful; see the notes after them.", "values": {"magnetic_order": "ferromagnetic", "kind_of_order_is_decided_in_this_method": false, "net_moment_μB_per_formula_unit": 0.83, "magnetisation_T": 0.1, "site_moments_μB": {"Sc": 0.55}, "spin_polarisation_at_fermi_level_percent": 56, "with_spin_orbit": {"sizes_of_spin_moments_μB": {"Sc": 0.58}, "net_spin_moment_μB_per_formula_unit": 0.88}, "without_it_on_the_same_k_points": {"sizes_of_spin_moments_μB": {"Sc": 0.57}, "net_spin_moment_μB_per_formula_unit": 0.87}, "list_of_orders": [{"order": "parallel spins", "energy_meV_per_magnetic_atom": 0}, {"order": "spins opposed in none of the Sc–Sc pairs at 3.32 Å and all at 8.54 Å", "energy_meV_per_magnetic_atom": 4.0}, {"order": "spins opposed in 1/4 of the Sc–Sc pairs at 3.32 Å and none at 8.54 Å", "energy_meV_per_magnetic_atom": 21}, {"order": "spins opposed in half of the Sc–Sc pairs at 3.32 Å and half at 8.54 Å", "energy_meV_per_magnetic_atom": 49}]}, "structure": {"cell": {"a": 4.697, "c": 17.089}, "sites": [["Sr", "4e", 0, 0, 0.1706], ["Sc", "4c", 0, 0.5, 0], ["Bi", "4e", 0, 0, 0.3758]], "relaxed_in": "r²SCAN+rVV10", "starting_structure": "a calculated one from the Alexandria database"}, "ground_state": {"method": "r²SCAN+rVV10", "program": "dft", "energy_above_hull_meV_per_atom": 25}, "notes_on_the_results": {"notes": ["By their coarse meshes of k-points, the list's energies can be several meV off.", "The magnetic order is undecided, since the lowest states are too close to rank with confidence. One of them has opposed spins and no net moment, and the values are for another.", "This is the lowest state found from ten collinear starts. The list's distances and energies, per Sc, are from rougher runs with fewer k-points, on the structure relaxed from parallel spins. With the full k-points, and relaxed only where that promised a gain, the best other state lies 2.7 meV per Sc higher. The list leaves out further states, from +63 up."]}}